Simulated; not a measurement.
{"formula": "Ba2Au", "space_group": "C2/m", "property": "Bader charges", "method": {"name": "r²SCAN+rVV10, with Bader's analysis of the density", "program": "our DFT code", "known_error": "In our tests on over 100 crystals, our DFT code's and VASP's mean charges of an element differed by 0.01 e in the median, and by about 0.3 e at most, in perchlorates, where our DFT code's match a calculation with all the electrons."}, "notes": ["Sites are numbered by element in the order of the structure's list, and are given only where an element's atoms differ by 0.05 e or more.", "A Bader charge is not an oxidation state: in a salt it's usually smaller, and in an alloy it also counts how the atoms share the space.", "Our own script averages the atoms' charges, and gives any maximum of the density on a bond between two like atoms of a non-metal or metalloid to those atoms.", "Electrons between the atoms, as in an electride, count as an atom's unless the density has a maximum there.", "The values leave out spin–orbit coupling."], "values": {"mean_charges_e": {"Ba": 0.79, "Au": -1.59}, "charges_of_unlike_sites_e": {"Ba1": 0.73, "Ba2": 0.85}, "mean_basin_volumes_Å3": {"Ba": 43.3, "Au": 43.6}}, "structure": {"cell": {"a": 15.889, "b": 4.302, "c": 8.237, "beta": 112.45}, "sites": [["Ba", "4i", 0.0281, 0, 0.2472], ["Ba", "4i", 0.2813, 0, 0.2417], ["Au", "4i", 0.3857, 0, 0.9599]], "relaxed_in": "r²SCAN+rVV10", "starting_structure": "a calculated one from the Alexandria database"}, "ground_state": {"method": "r²SCAN+rVV10", "program": "our DFT code", "energy_above_hull_meV_per_atom": 10, "magnetic_order": "none"}, "run_times": {"this_property": ["Our DFT code, r²SCAN+rVV10 single point with Bader charges (6 atoms, 384 k-points): 9 s on 16 vCPUs (AMD EPYC)."]}}